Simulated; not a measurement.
{"formula": "RbK2AlF6", "space_group": "P2_1/c", "property": "spin–orbit splittings at the band edges", "method": {"name": "r²SCAN with spin–orbit coupling", "program": "dft", "known_error": "In our tests on 11 semiconductors with no atom heavier than tellurium, r²SCAN's split-off energies were typically 5% under the measured ones (in Carrier and Wei, arXiv:cond-mat/0403409), while its gaps are usually too narrow, and its spin splittings have had only one test against measurement (Sakano et al., arXiv:1205.3005)."}, "notes": ["The bands, and so the gap, were made self-consistent with spin–orbit coupling, with no atom moved.", "The crystal has an inversion, which with time reversal keeps every level twofold, so no band's spins are split.", "Coordinates of k are in the reciprocal axes of the conventional cell.", "The remaining notes are on the crystal's structure and ground state.", "The gap of a halide in r²SCAN is typically 25 to 35% too narrow, by our tests."], "structure": {"cell": {"a": 6.027, "b": 6.322, "c": 10.46, "beta": 124.88}, "sites": [["Rb", "2a", 0, 0, 0], ["K", "4e", 0.2298, 0.0496, 0.7457], ["Al", "2d", 0.5, 0, 0.5], ["F", "4e", 0.2164, 0.1582, 0.4615], ["F", "4e", 0.2834, 0.7352, 0.929], ["F", "4e", 0.4057, 0.0555, 0.3045]], "relaxed_in": "r²SCAN", "starting_structure": "a calculated one from the Alexandria database"}, "values": {"r²SCAN_gap_without_the_coupling_eV": 7.3, "r²SCAN_gap_with_the_coupling_eV": 7.3, "valence_top_at": "zone-boundary point k = (0.5, 0, 0)", "conduction_bottom_at": "Γ", "valence_spin_splitting_meV": 0, "valence_spin_splitting_coefficient_α_eV_Å": 0, "conduction_spin_splitting_meV": 0, "conduction_spin_splitting_coefficient_α_eV_Å": 0}, "ground_state": {"method": "r²SCAN", "program": "dft", "energy_above_hull_meV_per_atom": 32, "magnetic_order": "none"}, "notes_on_the_results": {"notes": ["Without the coupling, neither edge is a threefold level that lies clear of the other bands, so no split-off energy is given."]}, "run_times": {"this_property": ["r²SCAN+SOC single point with band energies (20 atoms, 36 k-points, with a search for the band edges over many further k-points): 46 s on 16 vCPUs (Intel Xeon)."]}}